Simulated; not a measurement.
{"formula": "LaAgOS", "space_group": "P4/nmm", "property": "point defect", "of": {"defect": "O vacancy"}, "method": {"name": "HSE06 supercell at one k-point, with the atoms held where r²SCAN left them after a search in PBEsol, and corrected for its size", "program": "VASP 6.6.1, with our DFT code for the band gap and the permittivities, and pydefect 0.10.1 for the correction", "known_error": "Seven anion vacancies' levels were 0.5 eV from measured ones on average."}, "notes": ["Charges from +2 to 0 were calculated, in a supercell of 64 atoms whose images lie 11.5 Å apart. There, at one mean-value k-point, away from Γ, VASP relaxed five defect structures with PBEsol, and then, with r²SCAN, the best at each charge that the defect held. A relaxation stops, often at its first step in the second functional, once it is predicted to gain under 4 meV more in the first or 8 meV in the second, and that gain is counted. One that runs out of steps may have up to 50 meV left. The size correction (after Kumagai and Oba) uses a static permittivity of 16 to 32 by axis.", "The remaining notes are on the crystal's structure and ground state.", "r²SCAN puts Cu's and Ag's filled d levels too high, so such a compound's gap is typically 0.6 to 1.1 eV too narrow, and can close."], "caution": "Some of these results are doubtful; see the notes after them.", "values": {"host_band_gap_eV": 2.38, "stable_charges": [2, 1, 0], "further_charges_may_be_stable": true, "transition_levels": [{"charges": "+2/+1", "above_valence_band_eV": 1.74, "below_conduction_band_eV": 0.63}, {"charges": "+1/0", "above_valence_band_eV": null, "below_conduction_band_eV": null}]}, "structure": {"origin_choice": 2, "cell": {"a": 4.069, "c": 9.1}, "sites": [["Ag", "2a", 0.75, 0.25, 0], ["La", "2c", 0.25, 0.25, 0.3646], ["O", "2b", 0.75, 0.25, 0.5], ["S", "2c", 0.25, 0.25, 0.8081]], "relaxed_in": "r²SCAN", "starting_structure": "a measured one from the Crystallography Open Database"}, "ground_state": {"method": "r²SCAN", "program": "our DFT code", "energy_above_hull_meV_per_atom": 0, "magnetic_order": "none"}, "notes_on_the_results": {"notes": ["The perfect crystal gains by a distortion that a defect or a carrier set off in another calculation, so it is probably unstable at 0 K, and these numbers are for the undistorted form.", "VASP then ran HSE06 on three of the defect's structures and on the perfect cell, with the atoms held. Those are the states that were stable in r²SCAN or might become so, and the hybrid hasn't tested any other charge. The valence-band top is the perfect cell's highest level, moved by r²SCAN's step from its k-point to the true top, and the gap of 2.4 eV is HSE06's by our DFT code.", "As the Fermi level rises through the gap, the defect's charge goes from +2 to +1, then 0. (+2/+1) lies 1.74 eV above the valence-band top and 0.63 eV below the conduction-band bottom. (+1/0) isn't settled: at a charge of 0, a further electron may well be held like the one before it, but this method can't show by how much. It isn't known whether the defect can turn negative.", "Counting from the valence-band top, the study from r²SCAN's energies, in the same gap, has (+2/+1) at 1.78 eV; (+1/0) not settled.", "At a charge of +2, its 4 nearest La (at first 2.38 Å away) move about 0.2 Å outwards, and its 4 nearest O (at first 2.88 Å away) move about 0.15 Å inwards. At a charge of +1, with one unpaired electron and 81% of the atoms' spin on four La, its 4 nearest La (at first 2.38 Å away) move about 0.15 Å outwards, and its 4 nearest O (at first 2.88 Å away) move about 0.1 Å inwards.", "In HSE06 some of the charge is in a band at a charge of 0, so that state is left out.", "These further numbers aren't settled. A state at a charge of 0 isn't counted, since some of the charge is in a band. If it is counted, then by HSE06's own states, at +2, +1 and 0, (+1/0) lies 0.24 eV inside the conduction band. The energy of so spread an electron depends on the cell. At its one k-point, the perfect crystal's lowest empty level lies 0.47 eV above the conduction-band bottom, and the electron gains up to 0.11 eV by exchange with itself."]}, "run_times": {"this_property": ["Our DFT code, r²SCAN single point (8 atoms, 64 k-points): 6 s on 4 vCPUs (AMD EPYC).", "Our DFT code, HSE06 single point (8 atoms, 64 k-points): 19 s on 16 vCPUs (AMD EPYC).", "Our DFT code, r²SCAN single point with band energies (8 atoms, 128 k-points, bands at 4 k-points): 9 s on 4 vCPUs (AMD EPYC).", "Our DFT code, r²SCAN DFPT Γ-point phonons, permittivity and Born charges with their ground state (8 atoms, 100 k-points, further k-points of its own for the field's response): 22 s on 16 vCPUs (AMD EPYC).", "pydefect, finite-size charge corrections, 7 runs: 1 to 3 s each on 4 vCPUs, summing to 17 s.", "Its runs, timed or not, include those on the perfect crystal, and the semilocal search for the defect's structures."]}}